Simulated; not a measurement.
{"formula": "KCrW2O8", "space_group": "P-3m1", "property": "magnetic ordering temperature, exchange couplings and magnons", "method": {"name": "r²SCAN+U (U = 1 eV on Cr and 3 eV on W) fit to collinear orders' energies, with a classical Monte Carlo", "program": "The DFT code and UppASD 6.0.2", "known_error": "On oxides and fluorides with a U it was mostly too low, and came within a quarter of the measured ordering temperature for 7 of 9 in our first test but only 1 of 11 in a second, where it gave 0.1 to 2 times the measured one, and it was far too high for a ferromagnetic iodide."}, "notes": ["These values belong to the calculated collinear order, which may well not be the real one, and another order would have others.", "The couplings are from the energies of collinear orders, with the relaxed crystal held. 6 runs were made, in cells of up to 24 atoms. The k-meshes have 24 to 36 points.", "They are fitted to E = −Σ J e·e over pairs of unit vectors, so a positive J favours parallel spins. There are 3 couplings, out to 9.0 Å, which take in those of longer bonds. They have as many terms as there are energies, so nothing tests the fit.", "The model leaves out anisotropy, which can hold a collinear order against a small gain.", "The Curie–Weiss temperature is much rougher than an ordering temperature, and can have the wrong sign where couplings compete.", "A coupling's neighbours are the number of such pairs that an atom of its first site has, on average.", "With the same couplings, quantum spins S would have mean-field and Curie–Weiss temperatures (S + 1)/S times as large as these classical ones.", "With a U the couplings and magnons may still be too strong. Classical spins order too low, which can hide that in the temperature.", "The values leave out spin–orbit coupling.", "The remaining notes are on the crystal's structure and ground state.", "In our tests on oxides, the gap in r²SCAN with a U missed measured ones by 0.5 eV on average, and was about as often too wide as too narrow.", "r²SCAN+U can choose the wrong magnetic order, or give one to a crystal that really has none."], "caution": "Some of these results are doubtful; see the notes after them.", "structure": {"cell": {"a": 5.673, "c": 7.009}, "sites": [["K", "1a", 0, 0, 0], ["Cr", "1b", 0, 0, 0.5], ["W", "2d", "1/3", "2/3", 0.2549], ["O", "2d", "1/3", "2/3", 1.0064], ["O", "6i", 0.1605, 0.8395, 0.3342]], "relaxed_in": "r²SCAN+U (U = 1 eV on Cr and 3 eV on W)", "starting_structure": "a calculated one from the Open Quantum Materials Database"}, "values": {"neel_temperature_K": null, "mean_field_temperature_K": null, "curie_weiss_temperature_K": -11, "model_keeps_the_order": false, "magnon_bandwidth_meV": null, "mean_spins_with_what_they_induce_μB": {"Cr": 3.0}, "chief_couplings": [{"pair": "Cr–Cr", "distance_Å": 5.67, "neighbours": 6, "spins": "67% opposed", "J_meV": -0.45}, {"pair": "Cr–Cr", "distance_Å": 7.01, "neighbours": 2, "spins": "opposed", "J_meV": -0.05}, {"pair": "Cr–Cr", "distance_Å": 9.02, "neighbours": 12, "spins": "33% opposed", "J_meV": 0.0}]}, "ground_state": {"method": "r²SCAN+U", "program": "dft", "energy_above_hull_meV_per_atom": 35, "magnetic_order": "antiferromagnetic"}, "notes_on_the_results": {"notes": ["All of one atom's couplings add up to: Cr +1.01 meV. In such a sum each counts as positive where it favours this order. In the model, parallel spins lie 1.9 meV per spin above this order, with the structure held.", "Cooled in UppASD, the model ends in a spiral or canted state, 0.22 meV per spin below this order. That gain is 30.9% of the cooled state's energy. In that state the Cr–Cr pairs at 5.67 Å that are parallel in this order have a mean cosine of −0.50, and the Cr–Cr pairs at 5.67 Å that are opposed in this order have a mean cosine of −0.50.", "In a classical Monte Carlo (UppASD) the cooled state orders at 2.6 K, against 5.6 K in mean field. Since that state isn't the collinear order that was calculated, neither of its temperatures is given as a value."]}, "run_times": {"this_property": ["r²SCAN+U single point, 6 runs (24 atoms, spin-polarised): from 20 s (36 k-points) to 32 s (24 k-points) on 4 vCPUs (Intel Xeon), summing to 2.7 min.", "UppASD, classical Heisenberg Monte Carlo temperature scan with the model's ground state (2 spins and 20 couplings per cell, supercells of some thousands of spins): 43 s on 16 vCPUs (AMD EPYC).", "Together these used 22 vCPU-minutes."]}}